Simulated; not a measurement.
{"formula": "Rb3AlBi2", "space_group": "Ibam", "property": "electric field gradients and quadrupole couplings", "method": {"name": "r²SCAN+rVV10", "program": "dft", "known_error": "In our tests on 74 crystals, 83 quadrupole couplings of various elements lay typically 10% from the measured ones, and within 25% four times in five, though small ones can be far off."}, "notes": ["The gradients are for atoms at rest. Vzz is the tensor's principal value of largest size. A coupling is the size of eQVzz/h, for the isotope's tabulated quadrupole moment Q (Stone, IAEA, INDC(NDS)-0833, 2021, and for Bi arXiv:2503.19488). A site's number counts its element's sites in the structure's order. The gradients are calculated with harder PAW data than usual, which can change the gradients at elements other than Bi by about a tenth.", "Spin–orbit coupling is left out, which can move the gradients at and beside Bi. In our tests it moved some heavy elements' by next to nothing, and Bi's in Bi₂Se₃ by over half.", "The remaining notes are on the crystal's structure and ground state.", "The ground state's two gaps alone don't show whether spin–orbit coupling has inverted the bands.", "Without spin–orbit coupling, the gap in r²SCAN+rVV10 of a compound of Pb, Bi or Po can be far wider than the real one, as it is in PbTe and Bi₂Te₃.", "With spin–orbit coupling a gap in r²SCAN+rVV10 is usually too narrow, unless the bands are inverted, so it needn't be nearer the real one than the gap without."], "structure": {"cell": {"a": 8.874, "b": 15.549, "c": 7.418}, "sites": [["Rb", "4a", 0, 0, 0.25], ["Rb", "8j", 0.2015, 0.3257, 0], ["Al", "4b", 0.5, 0, 0.25], ["Bi", "8j", 0.1805, 0.5923, 0]], "relaxed_in": "r²SCAN+rVV10", "starting_structure": "a guess, made by putting other elements into another crystal's structure, and relaxing or resizing it with learned potentials"}, "values": {"sites": {"Rb1": {"Vzz_1e21_V_per_m2": -7.11, "asymmetry": 0.3, "isotope": "87Rb", "quadrupole_coupling_size_MHz": 23.0, "highest_NQR_line_MHz": 11.6}, "Rb2": {"Vzz_1e21_V_per_m2": -4.98, "asymmetry": 0.61, "isotope": "87Rb", "quadrupole_coupling_size_MHz": 16.1, "highest_NQR_line_MHz": 8.51}, "Al": {"Vzz_1e21_V_per_m2": -0.134, "asymmetry": 0.66, "isotope": "27Al", "quadrupole_coupling_size_MHz": 0.477, "highest_NQR_line_MHz": 0.133}, "Bi": {"Vzz_1e21_V_per_m2": -42.6, "asymmetry": 0.23, "Vzz_axis": "at 89° to its shortest bond (to Al)", "isotope": "209Bi", "quadrupole_coupling_size_MHz": 435, "highest_NQR_line_MHz": 72.2}}}, "ground_state": {"method": "r²SCAN+rVV10", "program": "dft", "energy_above_hull_meV_per_atom": 4, "magnetic_order": "none"}, "notes_on_the_results": {"notes": ["By Löwdin's projections, Bi's p orbital along the axis of Vzz holds 1.64 electrons, and the two across it 1.29 each on average. These counts move charge from anions to cations, so they compare only between sites with like neighbours, and to about 0.03 electron. In our tests such counts followed large changes of a gradient, but not always those of about 10%."]}, "run_times": {"this_property": ["r²SCAN+rVV10 single point with electric field gradients (12 atoms, 75 k-points, 800 eV cutoff): 1.8 min on 4 vCPUs (Intel Xeon).", "r²SCAN+rVV10 single point (12 atoms, 75 k-points): 47 s on 4 vCPUs (Intel Xeon).", "Together these used 10 vCPU-minutes."]}}